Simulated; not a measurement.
{"formula": "Ba2Ag5In5", "space_group": "Amm2", "property": "relaxed structure and formation energy", "method": {"name": "r²SCAN", "program": "dft", "known_error": "On alloys and other crystals with few anions or none in our tests, it missed measured formation enthalpies by 0.05 eV per atom and volumes by 1.5% on average. Its competing phases and elements may have used any of our builds. Put on one zero, their energies agreed within 0.13 meV per atom in nine of ten, but about one magnetic run in fifty ended in another state."}, "notes": ["A learned potential took the relaxation's first steps, and DFT finished it. No distortion of lower symmetry was looked for, except any that an order of spins or orbitals brings, so the crystal may be unstable against one.", "The hull is built from a list of measured and predicted phases of these elements, in the same method. Most of those were relaxed by a learned potential and then loosely by DFT, which in a few left the potential's cell as it was.", "In our tests the cohesive energies of 22 transition metals missed by 0.4 eV per atom on average, and a compound carries its elements' errors in proportion.", "The states at the Fermi level are averaged over about 0.1 eV.", "A label such as Ba1 counts that element's sites, in the structure's order.", "The formation energy is relative to bcc Ba, fcc Ag and tetragonal In.", "Our list of phases has no other structure of this formula, so none was compared."], "values": {"formation_energy_eV_per_atom": -0.296, "energy_above_hull_meV_per_atom": 64, "cohesive_energy_eV_per_atom": 2.83, "band_gap_eV": 0.0, "states_at_fermi_level_per_eV_per_atom": 0.39, "unenhanced_sommerfeld_coefficient_mJ_per_K2_per_mol_of_atoms": 0.92, "density_g_per_cm3": 7.34, "volume_Å3_per_atom": 26.18, "magnetic_order": "none", "dimensions_of_bonding": 3, "is_polar": true, "nearest_neighbours_Å": {"Ag–In": 2.76, "Ag–Ag": 2.83, "Ba–Ag": 3.55}, "neighbours": {"Ba1": "9 Ag (7 at 3.55 to 3.70 and 2 at 4.35 Å), 10 In (2 at 3.69, 4 at 3.88 and 4 at 4.12 Å) and 2 Ba at 4.60 Å", "Ba2": "10 Ag (8 at 3.58 to 3.76 and 2 at 4.41 Å), 9 In (1 at 3.68, 4 at 3.94 and 4 at 4.07 Å) and 2 Ba at 4.60 Å", "Ag1": "2 Ag at 2.83 Å, 6 In (4 at 2.93 and 2 at 3.32 Å) and 3 Ba (1 at 3.55 and 2 at 3.76 Å)", "Ag2": "4 In (2 at 2.81 and 2 at 2.95 Å), 3 Ag (1 at 2.83 and 2 at 3.35 Å) and 4 Ba (1 at 3.64, 2 at 3.67 and 1 at 4.35 Å) [1 more Ag at 4.15 Å]", "Ag3": "5 In (1 at 2.76, 2 at 2.78 and 2 at 3.01 Å), 2 Ag at 3.35 Å and 4 Ba (1 at 3.58, 2 at 3.70 and 1 at 4.41 Å) [1 more Ag at 4.26 Å]", "In1": "4 Ag (2 at 2.76 and 2 at 3.32 Å), 4 In at 3.01 Å and 3 Ba (1 at 3.68 and 2 at 3.69 Å)", "In2": "5 Ag at 2.78 to 3.01 Å, 3 In (1 at 2.96, 1 at 3.01 and 1 at 3.05 Å) and 2 Ba at 3.88 and 3.94 Å"}, "lowest_mixture_of_other_formulas": [{"formula": "BaAgIn3", "space_group": "I4mm", "share_of_atoms": 0.417, "formation_energy_eV_per_atom": -0.47, "structure_is_from": "OQMD"}, {"formula": "Ag", "share_of_atoms": 0.333}, {"formula": "BaIn2", "space_group": "Imma", "share_of_atoms": 0.25, "formation_energy_eV_per_atom": -0.655, "structure_is_from": "the Materials Project"}], "energy_above_that_mixture_meV_per_atom": 64}, "structure": {"cell": {"a": 6.008, "b": 11.24, "c": 9.304}, "sites": [["Ba", "2a", 0, 0, 0], ["Ba", "2b", 0.5, 0, 0.3747], ["Ag", "2a", 0, 0, 0.6182], ["Ag", "4d", 0, 0.1847, 0.4108], ["Ag", "4e", 0.5, 0.1894, 0.9591], ["In", "2b", 0.5, 0, 0.7699], ["In", "8f", 0.2459, 0.2186, 0.682]], "relaxed_in": "r²SCAN", "before_relaxation": {"source": "a calculated one, made by putting other elements into a structure from the Materials Project or the Crystallography Open Database and relaxing it with the learned potential PET-OMat", "space_group": "Amm2", "cell": {"a": 6.104, "b": 11.355, "c": 9.42}, "sites": [["Ba", "2a", 0, 0, 0], ["Ba", "2b", 0.5, 0, 0.3843], ["Ag", "2a", 0, 0, 0.6211], ["Ag", "4d", 0, 0.1836, 0.415], ["Ag", "4e", 0.5, 0.1876, 0.9613], ["In", "2b", 0.5, 0, 0.7709], ["In", "8f", 0.2469, 0.2219, 0.6858]]}}, "notes_on_the_results": {"notes": ["The relaxed crystal is itself among the listed phases, one built by analogy with a form of Ba₂Ag₅Al₅.", "No lower state came from starting with parallel spins."]}, "run_times": {"relaxation_and_ground_state": ["The learned potential PET-MAD, first guess at the structure, which DFT may not use (12 atoms): 10 s on 4 vCPUs (Intel Xeon).", "r²SCAN single point, 5 runs (12 atoms): from 13 s (96 k-points, light settings) to 61 s (288 k-points) on 4 vCPUs, summing to 2.3 min.", "r²SCAN relaxation, 2 runs (12 atoms): 35 s (128 k-points, 6 steps) and 2.8 min (288 k-points, 4 steps) on 4 vCPUs.", "r²SCAN single point with band energies (12 atoms, 180 k-points, bands at 150 k-points): 2.8 min on 4 vCPUs (Intel Xeon Platinum 8488C).", "Together these used 34 vCPU-minutes."]}}